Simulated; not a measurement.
{"formula": "LaNi3Cu9", "space_group": "C2/m", "property": "plasma frequency and Fermi velocity", "method": {"name": "r²SCAN", "program": "The DFT code and BoltzTraP2 26.3.1", "known_error": "In our tests on 28 metals, its plasma frequencies missed the measured ones by 13% in the median and were mostly too high, most of all in the magnets Fe and FeSn, at 1.7 and 2.6 times the measured."}, "notes": ["BoltzTraP2 interpolated the bands from 2682 irreducible k-points. The sums over the Fermi surface are at 300 K, without spin–orbit coupling. The plasma frequency is Drude's, unscreened. All electrons are taken to have one mean free path λ, which isn't calculated. Correlations that make electrons heavier are left out."], "values": {"plasma_frequency_eV": 3.66, "rms_fermi_velocity_1e5_m_per_s": 3.78, "resistivity_times_mean_free_path_1e-16_ohm_m2": 14.9, "lowest_plasma_frequency_eV": 3.55, "highest_plasma_frequency_eV": 3.84, "resistivity_times_mean_free_path_along_best_axis_1e-16_ohm_m2": 13.8, "resistivity_times_mean_free_path_along_worst_axis_1e-16_ohm_m2": 16.1}, "structure": {"cell": {"a": 4.807, "b": 11.888, "c": 6.318, "beta": 110.68}, "sites": [["La", "2a", 0, 0, 0], ["Ni", "2c", 0, 0, 0.5], ["Ni", "4e", 0.25, 0.25, 0], ["Cu", "2d", 0, 0.5, 0.5], ["Cu", "8j", 0.1132, 0.3831, 0.2318], ["Cu", "8j", 0.1606, 0.1786, 0.3534]], "relaxed_in": "r²SCAN", "starting_structure": "a calculated one from the Alexandria database"}, "ground_state": {"method": "r²SCAN", "program": "dft", "energy_above_hull_meV_per_atom": 40, "magnetic_order": "none"}, "notes_on_the_results": {"notes": ["The plasma frequency is 3.84 eV at 19° from the normal to the ab plane, 3.58 at 19° from a and 3.55 along b, with a root mean square of 3.66. On their own k-mesh, these sums have 0.47 states per eV and atom at the Fermi level.", "The resistivity times λ is 13.8 × 10⁻¹⁶ Ω m² at 4° from [101], 14.9 at 12° from [10−1] and 16.1 along b, with a harmonic mean of 14.9."]}, "run_times": {"this_property": ["r²SCAN single point with band energies, 12 runs (13 atoms, 324 k-points): from 31 s (bands at 537 k-points) to 62 s (bands at 536 k-points) on 16 vCPUs, summing to 8.9 min.", "BoltzTraP2, band interpolation and Boltzmann transport, 4 runs (13 atoms, 7 bands): from 3 s (138 irreducible k-points) to 38 s (2,682 irreducible k-points) on 4 vCPUs (AMD EPYC), summing to 51 s.", "Together these used 2.4 vCPU-hours."]}}